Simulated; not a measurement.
{"formula": "Hf12In3Al", "space_group": "P4/mmm", "property": "electric field gradients and quadrupole couplings", "method": {"name": "r²SCAN", "program": "dft", "known_error": "In our tests on 74 crystals, 83 quadrupole couplings of various elements lay typically 10% from the measured ones, and within 25% four times in five, though small ones can be far off."}, "notes": ["The gradients are for atoms at rest. Vzz is the tensor's principal value of largest size. A coupling is the size of eQVzz/h, for the isotope's tabulated quadrupole moment Q (Stone, IAEA, INDC(NDS)-0833, 2021). A site's number counts its element's sites in the structure's order.", "Spin–orbit coupling is left out, which can move the gradients at and beside Hf and In. In our tests it moved some heavy elements' by next to nothing, and Bi's in Bi₂Se₃ by over half."], "values": {"sites": {"Hf1": {"Vzz_1e21_V_per_m2": -14.0, "asymmetry": 0.0, "isotope": "177Hf", "quadrupole_coupling_size_MHz": 1140, "highest_NQR_line_MHz": 244}, "Hf2": {"Vzz_1e21_V_per_m2": -5.13, "asymmetry": 0.0, "isotope": "177Hf", "quadrupole_coupling_size_MHz": 418, "highest_NQR_line_MHz": 89.5}, "Hf3": {"Vzz_1e21_V_per_m2": -15.6, "asymmetry": 0.0, "isotope": "177Hf", "quadrupole_coupling_size_MHz": 1274, "highest_NQR_line_MHz": 273}, "Hf4": {"Vzz_1e21_V_per_m2": -15.6, "asymmetry": 0.02, "isotope": "177Hf", "quadrupole_coupling_size_MHz": 1275, "highest_NQR_line_MHz": 273}, "Hf5": {"Vzz_1e21_V_per_m2": -10.2, "asymmetry": 0.02, "isotope": "177Hf", "quadrupole_coupling_size_MHz": 833, "highest_NQR_line_MHz": 179}, "In1": {"Vzz_1e21_V_per_m2": 0.34, "asymmetry": 0.0, "isotope": "115In", "quadrupole_coupling_size_MHz": 6.31, "highest_NQR_line_MHz": 1.05}, "In2": {"Vzz_1e21_V_per_m2": 0.65, "asymmetry": 0.0, "isotope": "115In", "quadrupole_coupling_size_MHz": 12.2, "highest_NQR_line_MHz": 2.03}, "Al": {"Vzz_1e21_V_per_m2": -0.33, "asymmetry": 0.0, "Vzz_axis": "along c", "isotope": "27Al", "quadrupole_coupling_size_MHz": 1.17, "highest_NQR_line_MHz": 0.352}}}, "structure": {"cell": {"a": 4.392, "c": 17.545}, "sites": [["Hf", "1a", 0, 0, 0], ["Hf", "1b", 0, 0, 0.5], ["Hf", "2g", 0, 0, 0.2524], ["Hf", "4i", 0, 0.5, 0.1263], ["Hf", "4i", 0, 0.5, 0.3795], ["In", "1c", 0.5, 0.5, 0], ["In", "2h", 0.5, 0.5, 0.2525], ["Al", "1d", 0.5, 0.5, 0.5]], "relaxed_in": "r²SCAN", "starting_structure": "a calculated one from the Alexandria database"}, "ground_state": {"method": "r²SCAN", "program": "dft", "energy_above_hull_meV_per_atom": 5, "magnetic_order": "none"}, "notes_on_the_results": {"notes": ["By Löwdin's projections, Al's p orbital along the axis of Vzz holds 0.86 electrons, and the two across it 0.84 each on average. These counts move charge from anions to cations, so they compare only between sites with like neighbours, and to about 0.03 electron. In our tests an imbalance of under 0.2 electron followed the gradient poorly.", "At Hf1, Hf2, Hf3, Hf4, Hf5, In1 and In2, a coarser mesh of k-points may change the gradient by up to a quarter, or by 0.04 × 10²¹ V/m² where it is small."]}, "run_times": {"this_property": ["r²SCAN single point with electric field gradients (16 atoms, 600 k-points): 48 s on 16 vCPUs (Intel Xeon).", "r²SCAN single point with electric field gradients (16 atoms, 256 k-points): 70 s on 4 vCPUs (Intel Xeon).", "r²SCAN single point (16 atoms, 676 k-points): 55 s on 16 vCPUs (Intel Xeon).", "Together these used 32 vCPU-minutes."]}}